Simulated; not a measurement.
{"formula": "Ba3PdAl10O20", "space_group": "C2/m", "property": "Seebeck coefficient against doping and temperature", "of": {"carriers": "electrons"}, "method": {"name": "Boltzmann equation at a constant relaxation time, on HSE06's bands with spin–orbit coupling, as our own script fitted them to its levels and r²SCAN's", "program": "The DFT code and BoltzTraP2 26.3.1", "known_error": "In our only tests with gaps over 1 eV in r²SCAN, on three oxides and TiCoSb, whose gaps reach 2.2 eV, it fell short of all 14 measured coefficients, typically by a third. Our checks add no k-points between the lines that a note describes, so a value can occasionally be off by several times what they show, above all where many bands cross near an edge, as in a supercell."}, "notes": ["Each mass is that of one parabolic band with as many electrons and the same conductivity or Seebeck coefficient.", "The values without an axis are for grains of all orientations side by side. In so low a symmetry the axes are the conductivity's principal ones, which are found anew at each doping and temperature.", "While one sign of carrier conducts, the coefficient depends on how the relaxation time changes with energy, and not on its length. The second set of values has scattering in proportion to the density of states, which in doped crystals missed measurements by more, nearly always falling short, and sometimes had the wrong sign.", "Doping only moves the Fermi level in the static crystal's bands, which is crude at 10²¹ per cm³. Phonon drag and polarons are left out, and whether the crystal can be so doped or so heated isn't calculated.", "The remaining notes are on the crystal's structure and ground state.", "In our tests on compounds of Rh, Ir, Pd, Pt or Au with oxygen or a halogen, the gap in r²SCAN was typically 30 to 50% narrower than HSE06's, which may itself be too wide."], "caution": "Some of these results are doubtful; see the notes after them.", "values": {"net_doping_per_cm3": [1e+18, 1e+19, 1e+20, 1e+21], "seebeck_coefficient_microvolt_per_K": {"300 K": [-733, -535, -335, -120], "600 K": [-753, -554, -355, -148], "900 K": [-792, -594, -396, -201]}, "seebeck_coefficient_with_scattering_by_density_of_states_microvolt_per_K": {"300 K": [-742, -544, -344, -133], "600 K": [-804, -606, -408, -216], "900 K": [-871, -672, -475, -284]}, "seebeck_coefficient_by_axis_microvolt_per_K": {"best conducting": {"300 K": [-731, -533, -333, -118], "600 K": [-741, -543, -343, -132], "900 K": [-764, -566, -366, -165]}, "second": {"300 K": [-738, -539, -339, -124], "600 K": [-746, -548, -348, -137], "900 K": [-768, -570, -371, -168]}, "third": {"300 K": [-732, -533, -333, -118], "600 K": [-800, -601, -404, -216], "900 K": [-881, -683, -485, -296]}}, "conductivity_over_relaxation_time_1e18_per_ohm_m_s": {"300 K": [0.00039, 0.0039, 0.038, 0.31], "600 K": [0.00021, 0.0021, 0.021, 0.18], "900 K": [0.00017, 0.0017, 0.017, 0.15]}, "conductivity_over_relaxation_time_by_axis_1e18_per_ohm_m_s": {"best conducting": {"300 K": [0.00062, 0.0061, 0.06, 0.5], "600 K": [0.00033, 0.0033, 0.032, 0.27], "900 K": [0.00024, 0.0024, 0.023, 0.2]}, "second": {"300 K": [0.00037, 0.0037, 0.037, 0.31], "600 K": [0.00021, 0.0021, 0.02, 0.17], "900 K": [0.00015, 0.0015, 0.015, 0.13]}, "third": {"300 K": [0.00017, 0.0017, 0.017, 0.14], "600 K": [0.00011, 0.0011, 0.011, 0.093], "900 K": [0.00012, 0.0012, 0.012, 0.12]}}, "fermi_level_above_the_conduction_band_bottom_eV": {"300 K": [-0.2, -0.14, -0.08, -0.01], "600 K": [-0.42, -0.3, -0.18, -0.05], "900 K": [-0.64, -0.46, -0.28, -0.08]}, "conductivity_mass_in_electron_masses": {"300 K": [73, 73, 74, 90], "600 K": [130, 130, 130, 160], "900 K": [170, 170, 170, 190]}, "seebeck_mass_in_electron_masses": {"300 K": [6.4, 6.4, 6.2, 4.5], "600 K": [3.7, 3.7, 3.6, 3.0], "900 K": [3.4, 3.4, 3.4, 3.2]}, "highest_power_factor_over_relaxation_time_1e10_W_per_m_K2_s": {"300 K": 0.63, "600 K": 0.44, "900 K": 0.61}, "doping_at_that_power_factor_per_cm3": {"300 K": 4e+20, "600 K": 5e+20, "900 K": 1e+21}, "seebeck_coefficient_at_that_power_factor_microvolt_per_K": {"300 K": -204, "600 K": -205, "900 K": -201}, "gap_of_these_bands_eV": 3.97}, "structure": {"cell": {"a": 15.597, "b": 11.328, "c": 5.031, "beta": 107.85}, "sites": [["Ba", "2a", 0, 0, 0], ["Ba", "4i", 0.2773, 0, 0.2553], ["Pd", "2b", 0, 0.5, 0], ["Al", "4h", 0, 0.3651, 0.5], ["Al", "8j", 0.1357, 0.287, 0.1647], ["Al", "8j", 0.147, 0.14, 0.6605], ["O", "4i", 0.1066, 0, 0.5331], ["O", "4i", 0.436, 0, 0.5967], ["O", "8j", 0.0702, 0.3753, 0.8817], ["O", "8j", 0.0855, 0.2553, 0.4344], ["O", "8j", 0.138, 0.1518, 0.999], ["O", "8j", 0.2387, 0.3563, 0.3085]], "relaxed_in": "r²SCAN", "starting_structure": "a guess, made by putting other elements into another crystal's structure, and relaxing or resizing it with learned potentials"}, "ground_state": {"method": "r²SCAN", "program": "dft", "energy_above_hull_meV_per_atom": 0, "magnetic_order": "none"}, "notes_on_the_results": {"notes": ["The electrons are so heavy that they may hop rather than move in bands, which the calculation assumes.", "The bands are r²SCAN's, corrected by a fit to HSE06's own levels at 36 k-points. Near the edges the fit misses a point that is left out of it by about 7 meV, on average.", "The bands have a gap of 3.97 eV, against a gap of 2.55 eV in r²SCAN with spin–orbit coupling.", "Within 0.3 eV of their bottom, the conduction bands have minima at the zone-boundary point k = (1, 0, −0.5) (one valley) and at the zone-boundary point k = (0, 0, 0.5) (one valley, 0.21 eV higher). Here k is in the reciprocal axes of the conventional cell. Valleys with a barrier of under 15 meV between them count as one. Where two bands cross, the interpolation can make the crossing look like a valley.", "The sums count the calculated bands' states within 1.2 eV of the band edges, with BoltzTraP2's limit on the Fermi function's argument (fd._FD_XMAX) set to 60. For the second set, our script finds the mean squared velocity at each energy in bins of 0.005 meV, on up to eight randomly shifted k-meshes.", "BoltzTraP2 interpolated the bands from 670 k-points that symmetry leaves distinct, and misses further points near the edges by about 1 meV. The crystal's lattice planes lie up to 9.0 Å apart, so each k-point near a band edge was put on a line of 16 across the zone, at right angles to those planes. As a check, the sums were repeated with lines of half as many, with other random shifts. That changes the given tables of Seebeck coefficients and conductivities by 1% or less, with a coefficient's size taken as at least 86 μV/K and at most 500.", "The highest power factor is sought among the dopings of 10¹⁷ to 10²¹ per cm³ that give the coefficient the carriers' own sign, and leave the Fermi level within 0.5 eV of the gap. At 900 K it is still rising at one of those limits."]}, "run_times": {"this_property": ["r²SCAN+SOC single point with band energies, 5 runs (34 atoms, 24 k-points): from 22 s (bands at 6 k-points) to 79 s (bands at 50 k-points) on 16 vCPUs (Intel Xeon), summing to 4.2 min.", "Gaussian-process model of a hybrid's correction to the bands, 3 runs: 1 to 2 s each on 4 vCPUs (AMD EPYC), summing to 4 s.", "HSE06+SOC single point with band energies, 4 runs (34 atoms, 12 k-points, light settings): from 2.3 min (bands at 6 k-points) to 2.8 min (bands at 9 k-points) on 32 vCPUs (Intel Xeon), summing to 10 min.", "r²SCAN+SOC single point with band energies, 7 runs (34 atoms, 24 k-points): from 76 s to 6.3 min (both of those: bands at 82 k-points) on 16 vCPUs (Intel Xeon), summing to 26 min.", "BoltzTraP2, band interpolation and Boltzmann transport, 2 runs (34 atoms, 15 bands): 15 s (270 irreducible k-points) and 23 s (670 irreducible k-points) on 4 vCPUs (AMD EPYC).", "BoltzTraP2, band interpolation and search for valleys (34 atoms, 15 bands, 104 irreducible k-points): 2 s on 4 vCPUs (AMD EPYC).", "Together these used 14 vCPU-hours."]}}